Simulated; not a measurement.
{"formula": "SrSn4(PO4)6", "space_group": "R-3", "property": "shifts of the vibrations at Γ with pressure", "method": {"name": "harmonic modes at Γ, from force constants by perturbation theory in r²SCAN, in cells with 2% less and more volume, with the shape and atoms relaxed", "program": "The DFT code, with our own scripts for the modes and their slopes", "known_error": "In our tests on 14 insulators without moments, half of 62 measured slopes, all under 10 cm⁻¹ per GPa, were met within 0.4, and nine in ten within 1.1."}, "notes": ["A Grüneisen parameter is −d ln ν/d ln V, and a slope is that times the frequency over the bulk modulus, both at zero pressure and 0 K.", "In our tests, two codes' Grüneisen parameters differed by up to 0.15 for lines above 170 cm⁻¹, and mostly by up to 0.4 for those from 90 to 150, and none under 90 was compared. For a line near 90 cm⁻¹ that pressure softens fast, they were −5.9 and −4.4.", "Polar modes are taken at their transverse frequencies.", "The values leave out spin–orbit coupling.", "The remaining notes are on the crystal's structure and ground state.", "The gap in r²SCAN is typically 20 to 30% too narrow, by our tests."], "values": {"highest_mode_slope_cm-1_per_GPa": 5.3, "highest_mode_gruneisen_parameter": 0.28, "least_gruneisen_parameter_of_modes_from_50_cm-1": -1.6, "modes": [{"frequency_cm-1": 50, "symmetry": "Eu", "allowed_in": "infrared", "gruneisen_parameter": 0.5, "slope_cm-1_per_GPa": 0.4, "kinetic_energy_and_motion": "Sr 73%, O 18%"}, {"frequency_cm-1": 84, "symmetry": "Eg", "allowed_in": "Raman", "gruneisen_parameter": 0.6, "slope_cm-1_per_GPa": 0.7, "kinetic_energy_and_motion": "O 78%, Sn 16%; turns PO₄ groups"}, {"frequency_cm-1": 108, "symmetry": "Au", "allowed_in": "infrared", "gruneisen_parameter": -1.6, "slope_cm-1_per_GPa": -2.6, "kinetic_energy_and_motion": "O 62%, Sn 19%"}, {"frequency_cm-1": 111, "symmetry": "Ag", "allowed_in": "Raman", "gruneisen_parameter": -0.3, "slope_cm-1_per_GPa": -0.5, "kinetic_energy_and_motion": "Sn 54%, O 43%"}, {"frequency_cm-1": 116, "symmetry": "Eu", "allowed_in": "infrared", "gruneisen_parameter": 0.1, "slope_cm-1_per_GPa": 0.1, "kinetic_energy_and_motion": "O 64%"}, {"frequency_cm-1": 125, "symmetry": "Eg", "allowed_in": "Raman", "gruneisen_parameter": -0.5, "slope_cm-1_per_GPa": -0.9, "kinetic_energy_and_motion": "O 54%, Sn 30%, P 16%"}, {"frequency_cm-1": 138, "symmetry": "Eg", "allowed_in": "Raman", "gruneisen_parameter": -0.1, "slope_cm-1_per_GPa": -0.2, "kinetic_energy_and_motion": "O 50%, Sn 39%"}, {"frequency_cm-1": 156, "symmetry": "Eu", "allowed_in": "infrared", "gruneisen_parameter": -0.2, "slope_cm-1_per_GPa": -0.5, "kinetic_energy_and_motion": "O 46%, Sn 39%"}, {"frequency_cm-1": 158, "symmetry": "Ag", "allowed_in": "Raman", "gruneisen_parameter": -0.3, "slope_cm-1_per_GPa": -0.7, "kinetic_energy_and_motion": "O 56%, Sn 29%, P 15%"}, {"frequency_cm-1": 167, "symmetry": "Eg", "allowed_in": "Raman", "gruneisen_parameter": 0.1, "slope_cm-1_per_GPa": 0.4, "kinetic_energy_and_motion": "Sn 47%, O 43%"}, {"frequency_cm-1": 168, "symmetry": "Au", "allowed_in": "infrared", "gruneisen_parameter": 0.3, "slope_cm-1_per_GPa": 0.9, "kinetic_energy_and_motion": "O 62%, P 26%; shifts PO₄ groups"}, {"frequency_cm-1": 177, "symmetry": "Au", "allowed_in": "infrared", "gruneisen_parameter": 0.74, "slope_cm-1_per_GPa": 2.0, "kinetic_energy_and_motion": "Sr 53%, O 41%"}, {"frequency_cm-1": 181, "symmetry": "Ag", "allowed_in": "Raman", "gruneisen_parameter": 0.63, "slope_cm-1_per_GPa": 1.7, "kinetic_energy_and_motion": "O 44%, Sn 36%, P 20%"}, {"frequency_cm-1": 183, "symmetry": "Eu", "allowed_in": "infrared", "gruneisen_parameter": -0.48, "slope_cm-1_per_GPa": -1.4, "kinetic_energy_and_motion": "O 81%; turns PO₄ groups"}, {"frequency_cm-1": 198, "symmetry": "Ag", "allowed_in": "Raman", "gruneisen_parameter": 1.91, "slope_cm-1_per_GPa": 5.8, "kinetic_energy_and_motion": "O 70%, Sn 23%"}, {"frequency_cm-1": 216, "symmetry": "Au", "allowed_in": "infrared", "gruneisen_parameter": 0.94, "slope_cm-1_per_GPa": 3.1, "kinetic_energy_and_motion": "O 68%, Sr 16%; turns PO₄ groups"}, {"frequency_cm-1": 216, "symmetry": "Eg", "allowed_in": "Raman", "gruneisen_parameter": 1.29, "slope_cm-1_per_GPa": 4.2, "kinetic_energy_and_motion": "O 82%, P 17%; shifts PO₄ groups"}, {"frequency_cm-1": 224, "symmetry": "Au", "allowed_in": "infrared", "gruneisen_parameter": 0.99, "slope_cm-1_per_GPa": 3.4, "kinetic_energy_and_motion": "O 73%, Sn 25%"}, {"frequency_cm-1": 225, "symmetry": "Eu", "allowed_in": "infrared", "gruneisen_parameter": 0.25, "slope_cm-1_per_GPa": 0.9, "kinetic_energy_and_motion": "O 60%, Sn 30%"}, {"frequency_cm-1": 229, "symmetry": "Ag", "allowed_in": "Raman", "gruneisen_parameter": 2.11, "slope_cm-1_per_GPa": 7.4, "kinetic_energy_and_motion": "O 89%; turns PO₄ groups"}, {"frequency_cm-1": 248, "symmetry": "Ag", "allowed_in": "Raman", "gruneisen_parameter": 1.82, "slope_cm-1_per_GPa": 6.9, "kinetic_energy_and_motion": "O 73%, Sn 18%"}, {"frequency_cm-1": 259, "symmetry": "Eu", "allowed_in": "infrared", "gruneisen_parameter": 1.61, "slope_cm-1_per_GPa": 6.3, "kinetic_energy_and_motion": "O 82%; turns PO₄ groups"}, {"frequency_cm-1": 276, "symmetry": "Au", "allowed_in": "infrared", "gruneisen_parameter": 1.76, "slope_cm-1_per_GPa": 7.4, "kinetic_energy_and_motion": "O 48%, Sn 42%"}, {"frequency_cm-1": 288, "symmetry": "Eg", "allowed_in": "Raman", "gruneisen_parameter": 1.51, "slope_cm-1_per_GPa": 6.7, "kinetic_energy_and_motion": "O 80%, Sn 17%; turns PO₄ groups"}, {"frequency_cm-1": 296, "symmetry": "Au", "allowed_in": "infrared", "gruneisen_parameter": 0.74, "slope_cm-1_per_GPa": 3.4, "kinetic_energy_and_motion": "O 75%, P 20%; shifts PO₄ groups"}, {"frequency_cm-1": 299, "symmetry": "Eg", "allowed_in": "Raman", "gruneisen_parameter": 0.73, "slope_cm-1_per_GPa": 3.4, "kinetic_energy_and_motion": "O 69%, Sn 17%"}, {"frequency_cm-1": 306, "symmetry": "Eu", "allowed_in": "infrared", "gruneisen_parameter": 0.78, "slope_cm-1_per_GPa": 3.7, "kinetic_energy_and_motion": "O 77%, P 15%"}, {"frequency_cm-1": 321, "symmetry": "Ag", "allowed_in": "Raman", "gruneisen_parameter": 0.82, "slope_cm-1_per_GPa": 4.0, "kinetic_energy_and_motion": "O 68%, Sn 23%"}, {"frequency_cm-1": 349, "symmetry": "Eu", "allowed_in": "infrared", "gruneisen_parameter": 0.45, "slope_cm-1_per_GPa": 2.4, "kinetic_energy_and_motion": "O 67%, Sn 24%"}, {"frequency_cm-1": 368, "symmetry": "Eg", "allowed_in": "Raman", "gruneisen_parameter": 0.48, "slope_cm-1_per_GPa": 2.7, "kinetic_energy_and_motion": "O 73%, Sn 16%"}, {"frequency_cm-1": 376, "symmetry": "Au", "allowed_in": "infrared", "gruneisen_parameter": 0.54, "slope_cm-1_per_GPa": 3.1, "kinetic_energy_and_motion": "O 75%, Sn 17%"}, {"frequency_cm-1": 378, "symmetry": "Ag", "allowed_in": "Raman", "gruneisen_parameter": 0.6, "slope_cm-1_per_GPa": 3.5, "kinetic_energy_and_motion": "O 81%, P 17%; shifts PO₄ groups"}, {"frequency_cm-1": 391, "symmetry": "Eu", "allowed_in": "infrared", "gruneisen_parameter": 0.54, "slope_cm-1_per_GPa": 3.2, "kinetic_energy_and_motion": "O 94%; bends PO₄ groups"}, {"frequency_cm-1": 410, "symmetry": "Eg", "allowed_in": "Raman", "gruneisen_parameter": 0.38, "slope_cm-1_per_GPa": 2.4, "kinetic_energy_and_motion": "O 92%; bends PO₄ groups"}, {"frequency_cm-1": 426, "symmetry": "Au", "allowed_in": "infrared", "gruneisen_parameter": 0.55, "slope_cm-1_per_GPa": 3.6, "kinetic_energy_and_motion": "O 88%; bends PO₄ groups"}, {"frequency_cm-1": 427, "symmetry": "Ag", "allowed_in": "Raman", "gruneisen_parameter": 0.38, "slope_cm-1_per_GPa": 2.5, "kinetic_energy_and_motion": "O 91%; bends PO₄ groups"}, {"frequency_cm-1": 440, "symmetry": "Eu", "allowed_in": "infrared", "gruneisen_parameter": 0.79, "slope_cm-1_per_GPa": 5.3, "kinetic_energy_and_motion": "O 97%; bends PO₄ groups"}, {"frequency_cm-1": 449, "symmetry": "Ag", "allowed_in": "Raman", "gruneisen_parameter": 0.87, "slope_cm-1_per_GPa": 6.0, "kinetic_energy_and_motion": "O 97%; bends PO₄ groups"}, {"frequency_cm-1": 455, "symmetry": "Eg", "allowed_in": "Raman", "gruneisen_parameter": 0.78, "slope_cm-1_per_GPa": 5.4, "kinetic_energy_and_motion": "O 95%; bends PO₄ groups"}, {"frequency_cm-1": 459, "symmetry": "Au", "allowed_in": "infrared", "gruneisen_parameter": 0.81, "slope_cm-1_per_GPa": 5.7, "kinetic_energy_and_motion": "O 92%; bends PO₄ groups"}, {"frequency_cm-1": 541, "symmetry": "Eg", "allowed_in": "Raman", "gruneisen_parameter": 0.4, "slope_cm-1_per_GPa": 3.3, "kinetic_energy_and_motion": "O 66%, P 32%; bends PO₄ groups"}, {"frequency_cm-1": 542, "symmetry": "Eu", "allowed_in": "infrared", "gruneisen_parameter": 0.36, "slope_cm-1_per_GPa": 3.0, "kinetic_energy_and_motion": "O 66%, P 33%; bends PO₄ groups"}, {"frequency_cm-1": 561, "symmetry": "Au", "allowed_in": "infrared", "gruneisen_parameter": 0.37, "slope_cm-1_per_GPa": 3.2, "kinetic_energy_and_motion": "O 64%, P 33%; bends PO₄ groups"}, {"frequency_cm-1": 561, "symmetry": "Ag", "allowed_in": "Raman", "gruneisen_parameter": 0.32, "slope_cm-1_per_GPa": 2.8, "kinetic_energy_and_motion": "O 66%, P 33%; bends PO₄ groups"}, {"frequency_cm-1": 576, "symmetry": "Au", "allowed_in": "infrared", "gruneisen_parameter": 0.54, "slope_cm-1_per_GPa": 4.7, "kinetic_energy_and_motion": "O 59%, P 38%; bends PO₄ groups"}, {"frequency_cm-1": 581, "symmetry": "Eu", "allowed_in": "infrared", "gruneisen_parameter": 0.55, "slope_cm-1_per_GPa": 4.9, "kinetic_energy_and_motion": "O 62%, P 34%; bends PO₄ groups"}, {"frequency_cm-1": 589, "symmetry": "Ag", "allowed_in": "Raman", "gruneisen_parameter": 0.54, "slope_cm-1_per_GPa": 4.9, "kinetic_energy_and_motion": "O 62%, P 32%; bends PO₄ groups"}, {"frequency_cm-1": 596, "symmetry": "Eg", "allowed_in": "Raman", "gruneisen_parameter": 0.52, "slope_cm-1_per_GPa": 4.7, "kinetic_energy_and_motion": "O 66%, P 29%; bends PO₄ groups"}, {"frequency_cm-1": 619, "symmetry": "Au", "allowed_in": "infrared", "gruneisen_parameter": 0.34, "slope_cm-1_per_GPa": 3.2, "kinetic_energy_and_motion": "O 64%, P 36%; bends PO₄ groups"}, {"frequency_cm-1": 633, "symmetry": "Eg", "allowed_in": "Raman", "gruneisen_parameter": 0.32, "slope_cm-1_per_GPa": 3.1, "kinetic_energy_and_motion": "O 66%, P 32%; bends PO₄ groups"}, {"frequency_cm-1": 647, "symmetry": "Eu", "allowed_in": "infrared", "gruneisen_parameter": 0.31, "slope_cm-1_per_GPa": 3.0, "kinetic_energy_and_motion": "O 67%, P 29%; bends PO₄ groups"}, {"frequency_cm-1": 664, "symmetry": "Ag", "allowed_in": "Raman", "gruneisen_parameter": 0.34, "slope_cm-1_per_GPa": 3.4, "kinetic_energy_and_motion": "O 69%, P 25%; bends PO₄ groups"}, {"frequency_cm-1": 973, "symmetry": "Eu", "allowed_in": "infrared", "gruneisen_parameter": 0.37, "slope_cm-1_per_GPa": 5.5, "kinetic_energy_and_motion": "O 63%, P 37%; stretches P–O antisymmetrically"}, {"frequency_cm-1": 975, "symmetry": "Eg", "allowed_in": "Raman", "gruneisen_parameter": 0.36, "slope_cm-1_per_GPa": 5.3, "kinetic_energy_and_motion": "O 63%, P 37%; stretches P–O antisymmetrically"}, {"frequency_cm-1": 1009, "symmetry": "Eu", "allowed_in": "infrared", "gruneisen_parameter": 0.08, "slope_cm-1_per_GPa": 1.3, "kinetic_energy_and_motion": "O 84%, P 16%; stretches P–O"}, {"frequency_cm-1": 1011, "symmetry": "Eg", "allowed_in": "Raman", "gruneisen_parameter": 0.13, "slope_cm-1_per_GPa": 2.0, "kinetic_energy_and_motion": "O 81%, P 18%; stretches P–O"}, {"frequency_cm-1": 1026, "symmetry": "Ag", "allowed_in": "Raman", "gruneisen_parameter": 0.06, "slope_cm-1_per_GPa": 0.9, "kinetic_energy_and_motion": "O 82%, P 18%; stretches P–O"}, {"frequency_cm-1": 1032, "symmetry": "Au", "allowed_in": "infrared", "gruneisen_parameter": 0.04, "slope_cm-1_per_GPa": 0.7, "kinetic_energy_and_motion": "O 87%; stretches P–O"}, {"frequency_cm-1": 1047, "symmetry": "Au", "allowed_in": "infrared", "gruneisen_parameter": 0.27, "slope_cm-1_per_GPa": 4.3, "kinetic_energy_and_motion": "O 70%, P 29%; stretches P–O antisymmetrically"}, {"frequency_cm-1": 1050, "symmetry": "Ag", "allowed_in": "Raman", "gruneisen_parameter": 0.24, "slope_cm-1_per_GPa": 3.9, "kinetic_energy_and_motion": "O 68%, P 32%; stretches P–O antisymmetrically"}, {"frequency_cm-1": 1083, "symmetry": "Eg", "allowed_in": "Raman", "gruneisen_parameter": 0.31, "slope_cm-1_per_GPa": 5.1, "kinetic_energy_and_motion": "O 79%, P 21%; stretches P–O"}, {"frequency_cm-1": 1090, "symmetry": "Eu", "allowed_in": "infrared", "gruneisen_parameter": 0.36, "slope_cm-1_per_GPa": 6.1, "kinetic_energy_and_motion": "O 64%, P 36%; stretches P–O antisymmetrically"}, {"frequency_cm-1": 1101, "symmetry": "Eu", "allowed_in": "infrared", "gruneisen_parameter": 0.33, "slope_cm-1_per_GPa": 5.6, "kinetic_energy_and_motion": "O 75%, P 25%; stretches P–O antisymmetrically"}, {"frequency_cm-1": 1103, "symmetry": "Eg", "allowed_in": "Raman", "gruneisen_parameter": 0.43, "slope_cm-1_per_GPa": 7.2, "kinetic_energy_and_motion": "O 63%, P 37%; stretches P–O antisymmetrically"}, {"frequency_cm-1": 1116, "symmetry": "Ag", "allowed_in": "Raman", "gruneisen_parameter": 0.32, "slope_cm-1_per_GPa": 5.4, "kinetic_energy_and_motion": "O 76%, P 24%; stretches P–O antisymmetrically"}, {"frequency_cm-1": 1196, "symmetry": "Au", "allowed_in": "infrared", "gruneisen_parameter": 0.22, "slope_cm-1_per_GPa": 4.1, "kinetic_energy_and_motion": "O 70%, P 30%; stretches P–O antisymmetrically"}, {"frequency_cm-1": 1202, "symmetry": "Au", "allowed_in": "infrared", "gruneisen_parameter": 0.21, "slope_cm-1_per_GPa": 3.8, "kinetic_energy_and_motion": "O 65%, P 35%; stretches P–O antisymmetrically"}, {"frequency_cm-1": 1220, "symmetry": "Ag", "allowed_in": "Raman", "gruneisen_parameter": 0.28, "slope_cm-1_per_GPa": 5.3, "kinetic_energy_and_motion": "O 64%, P 36%; stretches P–O antisymmetrically"}], "bulk_modulus_GPa": 65, "percent_change_of_axes_for_1_percent_of_volume": {"a": 0.47, "c": 0.07}}, "structure": {"cell": {"a": 8.338, "c": 23.307}, "sites": [["Sr", "3a", 0, 0, 0], ["Sn", "6c", 0, 0, 0.1481], ["Sn", "6c", 0, 0, 0.3493], ["P", "18f", 0.0011, 0.2901, 0.7488], ["O", "18f", 0.009, 0.8023, 0.194], ["O", "18f", 0.0349, 0.2001, 0.0889], ["O", "18f", 0.0846, 0.2255, 0.3994], ["O", "18f", 0.0895, 0.2326, 0.7007]], "relaxed_in": "r²SCAN", "starting_structure": "a guess, made by putting other elements into another crystal's structure, and relaxing or resizing it with learned potentials"}, "ground_state": {"method": "r²SCAN", "program": "dft", "energy_above_hull_meV_per_atom": 0, "magnetic_order": "none"}, "notes_on_the_results": {"notes": ["A separate calculation of its harmonic spectrum, by frozen waves, found no imaginary mode at its own wavevectors."]}, "run_times": {"this_property": ["r²SCAN relaxation in a fixed cell, 5 runs (35 atoms, 98 k-points): from 19 s (4 steps) to 35 s (6 steps) on 16 vCPUs (AMD EPYC), summing to 2.2 min.", "r²SCAN DFPT Γ-point phonons with their ground state, 3 runs (35 atoms, 25 k-points): 65 to 88 s each on 16 vCPUs (Intel Xeon), summing to 3.9 min.", "Together these used 98 vCPU-minutes."]}}